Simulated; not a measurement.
{"formula": "TmTl3", "space_group": "Pm-3m", "property": "plasma frequency and Fermi velocity", "method": {"name": "r²SCAN", "program": "Our DFT code and BoltzTraP2 26.3.1", "known_error": "In our tests on 28 metals, its plasma frequencies missed the measured ones by 13% in the median and were mostly too high, most of all in the magnets Fe and FeSn, at 1.7 and 2.6 times the measured."}, "notes": ["BoltzTraP2 interpolated the bands from 1240 irreducible k-points. The sums over the Fermi surface are at 300 K, without spin–orbit coupling. The plasma frequency is Drude's, unscreened. All electrons are taken to have one mean free path λ, which isn't calculated. Correlations that make electrons heavier are left out.", "The remaining notes are on the crystal's structure and ground state.", "Tm is calculated as trivalent, with its 4f electrons held in the core, so their moment and levels are left out. Its PAW file is pslibrary's, regenerated with an added f projector that was set by agreement with VASP.", "The ground state's values with spin–orbit coupling are our DFT code's without it, plus the changes that VASP finds in r²SCAN, since our DFT code can't add it with our PAW files that hold 4f electrons in the core."], "values": {"plasma_frequency_eV": 6.85, "rms_fermi_velocity_1e5_m_per_s": 9.96, "resistivity_times_mean_free_path_1e-16_ohm_m2": 11.2}, "structure": {"cell": {"a": 4.696}, "sites": [["Tm", "1a", 0, 0, 0], ["Tl", "3c", 0, 0.5, 0.5]], "relaxed_in": "r²SCAN", "starting_structure": "a measured one from the Crystallography Open Database"}, "ground_state": {"method": "r²SCAN", "program": "our DFT code", "energy_above_hull_meV_per_atom": 0, "magnetic_order_without_4f_moments": "none"}, "run_times": {"this_property": ["Our DFT code, r²SCAN single point with band energies, 8 runs (4 atoms, 500 k-points): from 6 s (bands at 40 k-points) to 15 s (bands at 489 k-points) on 4 vCPUs (AMD EPYC), summing to 85 s.", "Our DFT code, r²SCAN single point with band energies (4 atoms, 500 k-points, bands at 1,240 k-points): 12 s on 16 vCPUs (AMD EPYC).", "BoltzTraP2, band interpolation and Boltzmann transport, 5 runs (4 atoms, 3 bands): from 8 s (40 irreducible k-points) to 34 s (1,240 irreducible k-points) on 4 vCPUs (AMD EPYC), summing to 72 s.", "Together these used 14 vCPU-minutes."]}}